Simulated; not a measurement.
{"formula": "Ga5P3Te2S", "space_group": "Pmm2", "property": "spin–orbit splittings at the band edges", "method": {"name": "r²SCAN with spin–orbit coupling", "program": "dft", "known_error": "In our tests on 11 semiconductors with no atom heavier than tellurium, r²SCAN's split-off energies were typically 5% under the measured ones (in Carrier and Wei, arXiv:cond-mat/0403409), while its gaps are usually too narrow, and its spin splittings have had only one test against measurement (Sakano et al., arXiv:1205.3005)."}, "notes": ["The bands, and so the gap, were made self-consistent with spin–orbit coupling, with no atom moved.", "Coordinates of k are in the reciprocal axes of the conventional cell."], "caution": "The crystal's structure or ground state is in some doubt; see the notes after the results.", "values": {"r²SCAN_gap_without_the_coupling_eV": 1.17, "r²SCAN_gap_with_the_coupling_eV": 1.09, "valence_top_at": "Γ", "conduction_bottom_at": "zone-boundary point k = (0.5, 0, 0.5)", "valence_spin_splitting_meV": 0, "valence_spin_splitting_coefficient_α_eV_Å": 0.19, "conduction_spin_splitting_meV": 0, "conduction_spin_splitting_coefficient_α_eV_Å": 0.2}, "structure": {"cell": {"a": 3.966, "b": 11.694, "c": 5.599}, "sites": [["Ga", "1a", 0, 0, 0], ["Ga", "2g", 0, 0.3396, 0.0405], ["Ga", "2h", 0.5, 0.1565, 0.4978], ["P", "1c", 0.5, 0, 0.7597], ["P", "2g", 0, 0.1634, 0.2579], ["Te", "2h", 0.5, 0.3485, 0.7338], ["S", "1b", 0, 0.5, 0.2634]], "relaxed_in": "r²SCAN", "starting_structure": "a calculated one, made by putting other elements into a structure from the Materials Project or the Crystallography Open Database and relaxing it with the learned potential PET-OMat"}, "ground_state": {"method": "r²SCAN", "program": "dft", "energy_above_hull_meV_per_atom": 46, "magnetic_order": "none"}, "notes_on_the_results": {"notes": ["Without the coupling, neither edge is a threefold level that lies clear of the other bands, so no split-off energy is given.", "Spins at the valence edge: the band's two branches lie within 1 meV of each other. Near Γ they part by 2αk, with a linear coefficient α of 0.19 eV Å along [1 0 0], 0.06 along [0 1 0], and next to nothing at right angles to both. The spins keep mostly to one axis, along [0 1 0]. Their component along it makes up 92% of their squared length, with each direction of k weighted by its splitting squared. Rashba's pattern makes up 77% of the spins' squared length, with the same weights.", "Spins at the conduction edge: the band's two branches lie within 1 meV of each other. Near the zone-boundary point k = (0.5, 0, 0.5) they part by 2αk, with a linear coefficient α of 0.20 eV Å along [1 0 0] and next to nothing across it. The spins keep mostly to one axis, along [0 1 0]. Their component along it makes up 100% of their squared length, with each direction of k weighted by its splitting squared. Rashba's pattern makes up 55% of the spins' squared length, with the same weights.", "The remaining notes are on the crystal's structure and ground state.", "Without spin–orbit coupling, a narrow gap in r²SCAN of a compound of Sb, Te, Hg or Tl can be too wide as well as too narrow."]}, "run_times": {"this_property": ["r²SCAN+SOC single point with band energies (11 atoms, 32 k-points, with a search for the band edges over many further k-points): 52 s on 16 vCPUs (AMD EPYC)."]}}